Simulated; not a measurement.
{"formula": "Zr2Mo3Cr", "space_group": "R-3m", "property": "plasma frequency and Fermi velocity", "method": {"name": "r²SCAN", "program": "The DFT code and BoltzTraP2 26.3.1", "known_error": "In our tests on 28 metals, its plasma frequencies missed the measured ones by 13% in the median and were mostly too high, most of all in the magnets Fe and FeSn, at 1.7 and 2.6 times the measured."}, "notes": ["BoltzTraP2 interpolated the bands from 290 irreducible k-points. The sums over the Fermi surface are at 300 K, without spin–orbit coupling. The plasma frequency is Drude's, unscreened. All electrons are taken to have one mean free path λ, which isn't calculated. Correlations that make electrons heavier are left out.", "These are the figures of the magnetic order that is given, and can change much with that order.", "The remaining notes are on the crystal's structure and ground state.", "r²SCAN puts the magnetic metals Cr, Fe and Co too low in energy beside many of their compounds, so one that has been made can seem unstable, most of all where that element is among its competing phases.", "r²SCAN can give a metal moments that are too large, or that the real one lacks, and can choose the wrong order."], "values": {"plasma_frequency_eV": 3.95, "rms_fermi_velocity_1e5_m_per_s": 4.36, "resistivity_times_mean_free_path_1e-16_ohm_m2": 14.7, "lowest_plasma_frequency_eV": 2.1, "highest_plasma_frequency_eV": 4.6, "resistivity_times_mean_free_path_along_best_axis_1e-16_ohm_m2": 11.1, "resistivity_times_mean_free_path_along_worst_axis_1e-16_ohm_m2": 41.5}, "structure": {"cell": {"a": 5.25, "c": 13.356}, "sites": [["Zr", "6c", 0, 0, 0.3753], ["Mo", "9d", 0.5, 0, 0.5], ["Cr", "3a", 0, 0, 0]], "relaxed_in": "r²SCAN", "starting_structure": "a calculated one from the Alexandria database"}, "ground_state": {"method": "r²SCAN", "program": "dft", "energy_above_hull_meV_per_atom": 35, "magnetic_order": "antiferromagnetic"}, "notes_on_the_results": {"notes": ["The plasma frequency is 4.60 eV in the ab plane and 2.10 along c, with a root mean square of 3.95. On their own k-mesh, these sums have 0.56 states per eV and atom at the Fermi level.", "The resistivity times λ is 11.1 × 10⁻¹⁶ Ω m² in the ab plane and 41.5 along c, with a harmonic mean of 14.7."]}, "run_times": {"this_property": ["r²SCAN single point with band energies, 5 runs (12 atoms, 500 k-points, spin-polarised): from 23 s (bands at 48 k-points) to 51 s (bands at 320 k-points) on 16 vCPUs (AMD EPYC), summing to 3.1 min.", "BoltzTraP2, band interpolation and Boltzmann transport, 3 runs (12 atoms): from 4 s (16 bands, 48 irreducible k-points) to 6 s (18 bands, 132 irreducible k-points) on 4 vCPUs (AMD EPYC), summing to 15 s.", "Together these used 50 vCPU-minutes."]}}